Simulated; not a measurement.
{"formula": "YRuSi", "space_group": "Pnma", "property": "Mössbauer parameters", "of": {"nucleus": "99Ru"}, "method": {"name": "r²SCAN", "program": "dft", "known_error": "In our tests its isomer shifts missed 11 measured ones by 0.06 mm/s on average, of a range of 1.9."}, "notes": ["The parameters are for atoms at rest. Velocities are for the γ ray of 89.4 keV. The coupling is eQVzz, for the excited level's tabulated quadrupole moment Q of +231 mb (Stone, IAEA, INDC(NDS)-0833, 2021).", "The isomer shift is against Ru metal, from the density at the nucleus by a straight line that is fitted to the measured shifts of 11 sites. Four of those are complex ions, which we calculated in salts of our own choice. We haven't compared this nucleus's calculated couplings with measured ones.", "The remaining notes are on the crystal's structure and ground state.", "A real form can lie above another if it is made at high pressure or temperature. DFT can also misrank two forms, as r²SCAN puts rutile above anatase, and hcp Co above bcc."], "caution": "The crystal's structure or ground state is in some doubt; see the notes after the results.", "values": {"sites": {"Ru": {"isomer_shift_mm_per_s": -0.25, "quadrupole_coupling_mm_per_s": 0.48, "Vzz_1e21_V_per_m2": 6.23, "asymmetry": 0.21, "Vzz_axis": "at 19° to its shortest bond (to Si)"}}}, "structure": {"cell": {"a": 6.996, "b": 4.322, "c": 7.085}, "sites": [["Y", "4c", 0.0137, 0.25, 0.1871], ["Ru", "4c", 0.3477, 0.25, 0.9329], ["Si", "4c", 0.1942, 0.25, 0.6054]], "relaxed_in": "r²SCAN", "starting_structure": "a calculated one from the Materials Project"}, "ground_state": {"method": "r²SCAN", "program": "dft", "energy_above_hull_meV_per_atom": 20, "magnetic_order": "none"}, "notes_on_the_results": {"notes": ["By Löwdin's projections, Ru's d orbitals hold 7.54 electrons, and dxy + dx²−y² − (dxz + dyz)/2 − dz² is +0.07, with z along the axis of Vzz. These counts move charge from anions to cations, so they compare only between sites with like neighbours, and to about 0.03 electron. A positive imbalance makes Vzz more positive, but uneven p orbitals, which aren't counted, often outweigh it.", "The remaining notes are on the crystal's structure and ground state.", "The crystal lies 20 meV per atom above another structure of this formula, one built by analogy with a form of GdRuSi, in space group P4/nmm."]}, "run_times": {"this_property": ["r²SCAN single point with electric field gradients (12 atoms, 882 k-points): 11 s on 16 vCPUs (AMD EPYC).", "r²SCAN single point with electric field gradients (12 atoms, 400 k-points): 16 s on 4 vCPUs (AMD EPYC).", "r²SCAN single point (12 atoms, 400 k-points): 20 s on 4 vCPUs (AMD EPYC).", "Together these used 5.3 vCPU-minutes."]}}